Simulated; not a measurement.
{"formula": "Sc3NbPt12", "space_group": "P4/mmm", "property": "electric field gradients and quadrupole couplings", "method": {"name": "r²SCAN", "program": "dft", "known_error": "These runs use's own PAW data, which differ from the ground state's."}, "notes": ["The gradients are for atoms at rest. Vzz is the tensor's principal value of largest size. A coupling is the size of eQVzz/h, for the isotope's tabulated quadrupole moment Q (Stone, IAEA, INDC(NDS)-0833, 2021). A site's number counts its element's sites in the structure's order.", "Spin–orbit coupling is left out, which can move the gradients at and beside Pt. In our tests it moved some heavy elements' by next to nothing, and Bi's in Bi₂Se₃ by over half."], "caution": "Some of these results are doubtful; see the notes after them.", "values": {"sites": {"Sc1": {"Vzz_1e21_V_per_m2": 0.08, "asymmetry": 0.0, "isotope": "45Sc", "quadrupole_coupling_size_MHz": 0.402, "highest_NQR_line_MHz": 0.086}, "Sc2": {"Vzz_1e21_V_per_m2": 0.21, "asymmetry": 0.0, "isotope": "45Sc", "quadrupole_coupling_size_MHz": 1.14, "highest_NQR_line_MHz": 0.245}, "Nb": {"Vzz_1e21_V_per_m2": -0.69, "asymmetry": 0.0, "isotope": "93Nb", "quadrupole_coupling_size_MHz": 5.37, "highest_NQR_line_MHz": 0.895}, "Pt1": {"Vzz_1e21_V_per_m2": -5.85, "asymmetry": 0.0, "Vzz_axis": "along c"}, "Pt2": {"Vzz_1e21_V_per_m2": -6.05, "asymmetry": 0.0, "Vzz_axis": "along c"}, "Pt3": {"Vzz_1e21_V_per_m2": -8.51, "asymmetry": 0.0, "Vzz_axis": "along c"}, "Pt4": {"Vzz_1e21_V_per_m2": -7.67, "asymmetry": 0.06, "Vzz_axis": "at right angles to c"}, "Pt5": {"Vzz_1e21_V_per_m2": -6.93, "asymmetry": 0.04, "Vzz_axis": "at right angles to c"}}}, "structure": {"cell": {"a": 3.977, "c": 15.913}, "sites": [["Sc", "1a", 0, 0, 0], ["Sc", "2g", 0, 0, 0.2469], ["Nb", "1b", 0, 0, 0.5], ["Pt", "1c", 0.5, 0.5, 0], ["Pt", "1d", 0.5, 0.5, 0.5], ["Pt", "2h", 0.5, 0.5, 0.252], ["Pt", "4i", 0, 0.5, 0.1253], ["Pt", "4i", 0, 0.5, 0.3787]], "relaxed_in": "r²SCAN", "starting_structure": "a guess, made by putting other elements into a known structure and scaling its cell"}, "ground_state": {"method": "r²SCAN", "program": "dft", "energy_above_hull_meV_per_atom": 0, "magnetic_order": "none"}, "notes_on_the_results": {"notes": ["At Pt1, a coarser mesh of k-points changes the gradient by 5%.", "At Pt2, a coarser mesh of k-points changes the gradient by 5%.", "By Löwdin's projections in the DFT code, Pt3's d orbitals hold 9.01 electrons, and dxy + dx²−y² − (dxz + dyz)/2 − dz² is +0.06, with z along the axis of Vzz; Pt4's d orbitals hold 8.99 electrons, and dxy + dx²−y² − (dxz + dyz)/2 − dz² is +0.06, with z along the axis of Vzz; Pt5's d orbitals hold 8.96 electrons, and dxy + dx²−y² − (dxz + dyz)/2 − dz² is 0.00, with z along the axis of Vzz. These counts move charge from anions to cations, so they compare only between sites with like neighbours, and to about 0.03 electron. A positive imbalance makes Vzz more positive, but uneven p orbitals, which aren't counted, often outweigh it.", "The gradient at Pt1, Pt2, Pt3, Pt4 and Pt5 is what is left of large parts that cancel.", "At Sc1, Sc2 and Nb, a coarser mesh of k-points may change the gradient by up to a quarter, or by 0.04 × 10²¹ V/m² where it is small.", "We haven't compared a gradient at Pt1, Pt2, Pt3, Pt4 and Pt5 with measurement, so the known error doesn't cover it."]}, "run_times": {"this_property": ["r²SCAN single point with electric field gradients (16 atoms, 768 k-points): 2.7 min on 4 vCPUs (Intel Xeon).", "r²SCAN single point with electric field gradients on a coarser k-mesh as a check (16 atoms, 392 k-points): 1.7 min on 4 vCPUs (Intel Xeon).", "r²SCAN single point (16 atoms, 864 k-points): 38 s on 16 vCPUs (Intel Xeon).", "Together these used 28 vCPU-minutes."]}}